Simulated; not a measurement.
{"formula": "SrCa(CO3)2", "space_group": "Pmc2_1", "property": "surface energy and band edges", "of": {"face": "(0 1 0)", "terminations": ["O, with 2 O at 0.08 Å beneath it as cut", "O, with C at 1.09 Å beneath it as cut"]}, "method": {"name": "r²SCAN on a slab, with HSE06 for the band edges that are marked so", "program": "dft", "known_error": "In our tests on ten faces, ionisation energies were on average 0.4 eV off in HSE06 and 0.8 in r²SCAN, and up to 1.1 and 1.7 too low (MgO), and seven faces' affinities 0.3 and 0.4 eV off on average, and up to 0.9 and 1.2; the surface energy is untested."}, "notes": ["The band edges are the crystal's own, and leave out the face's states in the gap, which either side may hold.", "The cut breaks 10.4 Sr–O (2.56 to 2.69 Å) and 7.8 Ca–O (2.43 to 2.47 Å) bonds per nm², for the two new faces together.", "The slab's two sides differ, so its energy and stress are their means, and any pair of numbers is in the order of the terminations.", "The slab is bare and stoichiometric. A learned potential (PET-OMat) chose its cut and starting positions, from which r²SCAN relaxed it, with its middle held. A reconstruction may have been missed.", "The remaining notes are on the crystal's structure and ground state.", "The gap in r²SCAN is typically 20 to 30% too narrow, by our tests."], "caution": "Some of these results are doubtful; see the notes after them.", "values": {"mean_surface_energy_J_per_m2": 0.62, "ionisation_energy_eV": [6.22, 7.06], "electron_affinity_eV": [0.72, 1.57], "ionisation_energy_hse06_eV": [7.13, 7.95], "electron_affinity_hse06_eV": [0.35, 1.17], "filled_surface_states_above_valence_top_eV": 0.61, "empty_surface_states_below_conduction_bottom_eV": 0.24, "mean_tensile_surface_stress_averaged_over_directions_N_per_m": 1.1, "outer_atoms_move_out_from_slab_middle_A": [{"O": 0.07}, {"O": -0.28}]}, "structure": {"cell": {"a": 5.246, "b": 6.393, "c": 7.343}, "sites": [["Sr", "2a", 0, 0.1115, 0], ["Ca", "2b", 0.5, 0.4823, 0.2947], ["C", "2a", 0, 0.4139, 0.5835], ["C", "2b", 0.5, 0.0383, 0.3222], ["O", "2a", 0, 0.2436, 0.6702], ["O", "2b", 0.5, 0.1504, 0.881], ["O", "4c", 0.211, 0.4923, 0.041], ["O", "4c", 0.2884, 0.1372, 0.2967]], "relaxed_in": "r²SCAN", "starting_structure": "a calculated one from the Materials Project", "slab": {"atoms": 60, "thickness_A": 19.2, "surface_cell": {"a": 5.25, "b": 7.34, "gamma": 90.0}}}, "ground_state": {"method": "r²SCAN", "program": "dft", "energy_above_hull_meV_per_atom": 3, "magnetic_order": "none"}, "notes_on_the_results": {"notes": ["The lowest of the face's empty states lies only 0.96 eV under the lower of the two vacuum levels. If it's on that side, it may reach well outside the face."]}, "run_times": {"this_property": ["The learned potential PET-OMat, first guess at the structure, which DFT may not use (20 atoms): 13 s on 4 vCPUs (AMD EPYC).", "The learned potential PET-OMat, screening and relaxations of candidate slabs, 5 runs (at most 128 atoms): from 2.4 min (1 face) to 12 min (12 faces) on 16 vCPUs, summing to 30 min.", "r²SCAN single point, 15 runs: from 19 s (40 atoms, 12 k-points, cell with vacuum) to 6.5 min (100 atoms, 54 k-points, cell with vacuum) on 16 vCPUs (AMD EPYC), summing to 23 min.", "r²SCAN single point, 7 runs: from 20 s (20 atoms, 48 k-points) to 42 s (40 atoms, 4 k-points, cell with vacuum) on 4 vCPUs (AMD EPYC), summing to 3.3 min.", "r²SCAN relaxation in a fixed cell, 4 runs (cell with vacuum): from 29 s (40 atoms, 12 k-points, 7 steps) to 49 s (60 atoms, 12 k-points, 7 steps) on 16 vCPUs (AMD EPYC), summing to 2.5 min.", "r²SCAN single point with band energies, 2 runs (60 atoms, 12 k-points, cell with vacuum): 76 s (bands at 16 k-points) and 98 s (bands at 22 k-points) on 16 vCPUs (AMD EPYC).", "r²SCAN single point with band energies, 2 runs (20 atoms, bands at 1 k-point): 13 s (24 k-points) and 19 s (36 k-points) on 4 vCPUs (AMD EPYC).", "HSE06 single point with band energies (20 atoms, 24 k-points, bands at 2 k-points): 20 s on 16 vCPUs (AMD EPYC).", "HSE06 single point, 2 runs (40 atoms, cell with vacuum): 4.9 min (4 k-points) and 5.4 min (6 k-points) on 16 vCPUs (AMD EPYC).", "Together these used 19 vCPU-hours.", "These runs were for 5 cuts of its faces together."]}}